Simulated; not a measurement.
{"formula": "FrFeF6", "space_group": "R-3m", "property": "magnetic ground state among collinear orders", "method": {"name": "r²SCAN+U (U = 2.5 eV on Fe)", "program": "dft", "known_error": "On oxides and halides with a U in our tests, it told rightly whether a magnet has a net moment or is an antiferromagnet in 158 of 184, missed measured ordered moments by 0.3 μB on average, and gave an order to 10 of 11 that really have none."}, "notes": ["The moments are spins alone, and a site's is that within a sphere whose radius is about 0.4 of its atom's shortest bond.", "The values with spin–orbit coupling rest on a further run, with no atom moved and the spins started along c. All the others leave it out.", "Nearly all the compounds of Fr from which the hull is built are copies of like elements' compounds, so a missing competing phase is likelier than usual.", "In our tests on five chlorides and bromides, the gap in r²SCAN with a U was up to 1.5 eV too narrow. We have tested no fluoride, whose gap may be several eV too narrow.", "With spin–orbit coupling a gap in r²SCAN+U is usually too narrow, so it needn't be nearer the real one than the gap without."], "caution": "Some of these results are doubtful; see the notes after them.", "structure": {"cell": {"a": 7.926, "c": 8.006}, "sites": [["Fr", "3a", 0, 0, 0], ["Fe", "3b", 0, 0, 0.5], ["F", "18h", 0.1041, 0.8959, 0.6276]], "relaxed_in": "r²SCAN+U (U = 2.5 eV on Fe)", "starting_structure": "a guess, made by putting other elements into another crystal's structure, with its cell estimated from like compounds, by learned potentials and a fit to DFT's volumes"}, "values": {"magnetic_order": "antiferromagnetic", "kind_of_order_is_decided_in_this_method": true, "net_moment_μB_per_formula_unit": 0.0, "site_moments_μB": {"Fe": [2.52, -2.52], "F": [0.03, -0.03]}, "with_spin_orbit": {"sizes_of_spin_moments_μB": {"Fe": 2.52}}, "without_it_on_the_same_k_points": {"sizes_of_spin_moments_μB": {"Fe": 2.52}}, "list_of_orders": [{"order": "the ground state's order (spins opposed in all of the Fe–Fe pairs at 5.30 Å)", "energy_meV_per_magnetic_atom": -0.5}, {"order": "spins opposed in 2/3 of the Fe–Fe pairs at 5.30 Å", "energy_meV_per_magnetic_atom": -0.3}, {"order": "spins opposed in 1/3 of the Fe–Fe pairs at 5.30 Å", "energy_meV_per_magnetic_atom": -0.3}, {"order": "spins opposed in half of the Fe–Fe pairs at 5.30 Å", "energy_meV_per_magnetic_atom": -0.2}, {"order": "parallel spins", "energy_meV_per_magnetic_atom": 0}]}, "ground_state": {"method": "r²SCAN+U", "program": "dft", "energy_above_hull_meV_per_atom": 0}, "notes_on_the_results": {"notes": ["By their coarse meshes of k-points, the list's energies can be several meV off.", "The lowest orders that were compared lie within 1 meV per magnetic atom of each other, so in this method the crystal would order only below about 10 K, if at all, unless other pairs of spins couple more strongly.", "Spins are opposed in all of the Fe–Fe pairs at 5.30 Å and in none at 7.03 Å. The spins form alternating (001) layers, 2.7 Å apart.", "This is the lowest state found from ten collinear starts. The list's distances and energies, per Fe, are from rougher runs with fewer k-points, on the structure relaxed from parallel spins. With the full k-points, and relaxed only where that promised a gain, this state lies 0.5 meV per Fe below parallel spins. Relaxing this order promised next to no gain, so its structure is the one to which the parallel start relaxed. The list leaves out the state without moments, which lies at +2980."]}}